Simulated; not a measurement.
{"series": "Knocking O off a rearranged form of fluorinated wurtzite ZnO(10-10), with F, from atom 134", "what_changes": "the kick's angle from the normal, at one azimuth", "about": "These values are gathered from the members' own records, and the series may have further members that aren't given here. A pair of members is compared in the methods that have both. The methods disagree on it if two put it in opposite orders, each by more than any stated margin, and it's otherwise too close to tell if one is within that margin. Signs are counted likewise. A percentage is null where the mean size is within the margin. Agreement between methods doesn't show that they're right.", "quantities": [{"quantity": "the least kick that takes it off, in eV", "methods_and_checks": ["Molecular dynamics in r²SCAN in VASP, on few k-points, with each threshold found to within 3%. Where surfaces are compared, each has one site, chosen for its few bonds to the host, and beside a foreign atom if any is. It needn't be the easiest site. A group's atoms all get the same velocity, and the threshold for a recoil of just one of them could be quite different. A sample was searched again in other functionals. Three thresholds in r²SCAN were checked against electron-beam damage. A threshold's largest part is the energy to free an atom, which was checked by 24 elements' cohesive energies, without zero-point or spin–orbit terms. In r²SCAN those are a mean of 0.36 eV (6%) off, and the differences between elements 0.51 eV (25%), of which 94% have the right sign. The three thresholds meet the marks that were set beforehand, and those differences miss theirs, of 20%. Neither check has a surface of this sort, so it's unchecked."], "members": [{"member": "0°", "r²SCAN": 7.09}, {"member": "25°", "r²SCAN": 7.47}, {"member": "50°", "note": "After a weaker kick it comes back while moving fast sideways, and might then bounce off. Its own record lists doubts.", "r²SCAN": 7.82}]}, {"quantity": "the frozen removal energy, in eV", "methods_and_checks": ["In VASP, on few k-points. The energy to take the kicked atoms far away with every atom frozen, theirs and the slab's, as single points on the r²SCAN structure. The slab and the free atoms are each neutral, and each the lowest that a few starting spins led to. The other methods start from r²SCAN's electronic states, and only rVV10 has long-range dispersion. Nothing relaxes, so it's more than a desorption energy. It can't be measured."], "members": [{"member": "0°", "r²SCAN": 6.69, "r²SCAN+rVV10": 6.77, "PBEsol": 6.89, "RPBE": 5.89, "HSE06": 6.41}, {"member": "25°", "r²SCAN": 6.69, "r²SCAN+rVV10": 6.77, "PBEsol": 6.89, "RPBE": 5.89, "HSE06": 6.41}, {"member": "50°", "note": "Its own record lists doubts.", "r²SCAN": 6.69, "r²SCAN+rVV10": 6.77, "PBEsol": 6.89, "RPBE": 5.89, "HSE06": 6.41}], "agreement": {"margin": 0.1, "all methods": {"on_each_member's_sign": {"agree": 3, "disagree": 0}, "on_each_pair's_order": {"agree": 0, "disagree": 0, "too_close_to_tell": 3}}, "r²SCAN+rVV10 against r²SCAN": {"on_each_member's_sign": {"agree": 3, "disagree": 0}, "on_each_pair's_order": {"agree": 0, "disagree": 0, "too_close_to_tell": 3}, "mean_difference": 0.08, "mean_absolute_difference_as_percent_of_the_mean_size": 1.2, "mean_absolute_difference_in_changes_between_members_as_percent_of_their_mean_size": null}, "PBEsol against r²SCAN": {"on_each_member's_sign": {"agree": 3, "disagree": 0}, "on_each_pair's_order": {"agree": 0, "disagree": 0, "too_close_to_tell": 3}, "mean_difference": 0.2, "mean_absolute_difference_as_percent_of_the_mean_size": 3.0, "mean_absolute_difference_in_changes_between_members_as_percent_of_their_mean_size": null}, "RPBE against r²SCAN": {"on_each_member's_sign": {"agree": 3, "disagree": 0}, "on_each_pair's_order": {"agree": 0, "disagree": 0, "too_close_to_tell": 3}, "mean_difference": -0.8, "mean_absolute_difference_as_percent_of_the_mean_size": 12.0, "mean_absolute_difference_in_changes_between_members_as_percent_of_their_mean_size": null}, "HSE06 against r²SCAN": {"on_each_member's_sign": {"agree": 3, "disagree": 0}, "on_each_pair's_order": {"agree": 0, "disagree": 0, "too_close_to_tell": 3}, "mean_difference": -0.28, "mean_absolute_difference_as_percent_of_the_mean_size": 4.2, "mean_absolute_difference_in_changes_between_members_as_percent_of_their_mean_size": null}}}]}